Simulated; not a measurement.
{"material": "amorphous Zn₅₆Mg₂₀Sn₁₆Ga₈ oxide", "family": "amorphous oxide semiconductors", "design": {"base": "Zn", "second": "Sn", "second_percent": 16, "third": "Mg", "third_percent": 20, "fourth": "Ga", "fourth_percent": 8}, "nominal_atomic_percent": {"Ga": 3.64, "Mg": 9.09, "O": 54.55, "Sn": 7.27, "Zn": 25.45}, "method": "One cell of this glass, which learned potentials quenched from the melt and DFT then relaxed. One cell's values scatter about the glass's. Springs kept the hot anions from pairing. So fast a quench leaves more disorder than a real glass has, and the composition may really crystallise or unmix. VASP then calculated the cells in r²SCAN+rVV10 at one k-point, without spin. A cell counts as relaxed if no force is over 0.15 eV/Å. A learned potential proposes how the ions follow a strain or a field, and directions in which it slides are pinned. That can leave one cell's modulus a fifth too high. The moduli are Voigt's averages, an upper bound. Neighbours are counted within 1.32 times the cation's usual distance to its three nearest anions, and their means are over the cations. The mean bond length averages each kind of bond's median. The formation energy is from the elements' crystals and molecules, whose runs had their own cutoff and k-meshes, with no correction. The electrons' responses are plain r²SCAN's. The spectrum is of independent electrons on a finer mesh, with the empty bands raised by HSE06's shift. Tauc's line is fitted where α is 30,000 to 200,000 per cm, and no gap is given where it ends well below the cells' lowest transitions. The index is at 633 nm, from ε∞ in a finite field, with that spectrum's dispersion.", "check_against_measurements": {"summary": "Against measurements on dense films and bulk glasses of oxides and oxynitrides, this method's mean error, and its root-mean-square error in a change, were: density 1% low and 5% (45 cases); Young's modulus 18% low and 21% (29 cases); index 1% high and 3% (34 cases); dielectric constant κ 3% low and 37% (76 cases); Tauc gap 13% low and 23% (31 cases, and 1 with no value). Over amorphous materials of all sorts, they were 1% high and 2% for 50 bond lengths, and 1% high and 13% for 53 coordination numbers. No formation energy or thermal conductivity was compared.", "properties": {"density": {"bar": "met", "least_change_taken_as_resolved": "12%"}, "Young's modulus": {"bar": "missed, with an error in a change of 21% (23% among films), against a bar of 11% and 64% for predicting no change", "least_change_taken_as_resolved": "26%"}, "refractive index": {"bar": "missed, with an error in a change of 4.1% among films, against a bar of 3.5% and 19% for predicting no change", "least_change_taken_as_resolved": "7%"}, "dielectric constant κ": {"bar": "missed, with an error in a change of 37% (45% among films), against a bar of 15% and 90% for predicting no change", "least_change_taken_as_resolved": "57%"}, "mean bond length": {"bar": "missed, with an error in a change of 2.7% among films, against a bar of 2% and 22% for predicting no change", "least_change_taken_as_resolved": "4%"}, "mean coordination number": {"bar": "missed, with an error in a change of 13% (15% among films), against a bar of 10% and 69% for predicting no change", "least_change_taken_as_resolved": "17%"}}}, "atoms_in_the_cell": {"Ga": 4, "Mg": 9, "O": 54, "Sn": 7, "Zn": 25}, "density_g_per_cm3": 5.419, "youngs_modulus_gpa": 119.952, "mean_coordination": 4.6, "mean_bond_length_angstrom": 1.995, "formation_energy_ev_per_atom": -1.902, "bulk_modulus_gpa": 119.518, "shear_modulus_gpa": 45.003, "failures": [], "structure_from_the_learned_potential": {"cubic_cell_side_angstrom": 10.55, "positions_angstrom": {"Ga": [[2.387, 6.894, 4.154], [5.45, 2.102, 3.901], [6.885, 9.356, 9.788], [10.421, 7.267, 2.195]], "Mg": [[7.964, 3.529, 9.894], [3.663, 1.986, 1.619], [4.298, 4.672, 4.114], [4.546, 6.288, 9.203], [0.769, 1.179, 6.553], [4.012, 9.019, 7.912], [1.528, 1.499, 3.922], [0.047, 4.604, 4.324], [1.471, 7.945, 10.156]], "O": [[4.943, 3.37, 5.395], [6.391, 5.895, 1.704], [5.776, 5.914, 4.524], [0.02, 7.307, 8.845], [1.175, 6.365, 0.766], [8.272, 5.542, 9.425], [0.413, 4.761, 6.342], [6.091, 8.803, 3.82], [9.6, 1.967, 5.939], [8.748, 2.356, 8.462], [5.819, 7.673, 9.894], [2.86, 5.937, 5.78], [3.943, 4.917, 10.494], [2.68, 0.569, 2.613], [5.255, 8.476, 6.622], [9.885, 3.657, 0.067], [7.123, 0.722, 10.425], [1.261, 4.943, 8.93], [4.553, 3.334, 2.717], [3.035, 8.588, 4.392], [2.914, 7.336, 8.53], [1.434, 2.091, 8.589], [2.497, 9.587, 10.209], [8.062, 9.518, 8.422], [7.278, 3.349, 1.196], [4.754, 0.606, 4.794], [0.025, 10.363, 7.872], [5.366, 0.846, 2.273], [7.208, 2.628, 3.934], [8.741, 5.102, 4.011], [5.46, 1.612, 7.413], [5.542, 5.711, 7.631], [0.67, 7.891, 6.323], [9.179, 6.208, 1.272], [0.113, 0.949, 0.606], [3.837, 1.883, 10.226], [4.248, 8.462, 1.911], [3.442, 5.968, 2.972], [2.229, 2.189, 5.591], [0.703, 0.012, 4.835], [8.583, 0.343, 2.755], [7.891, 8.803, 0.744], [2.776, 10.327, 7.152], [2.088, 3.329, 1.029], [6.091, 3.409, 9.275], [0.142, 2.835, 3.397], [7.507, 4.212, 6.688], [9.157, 8.15, 3.421], [8.46, 7.166, 6.594], [5.125, 10.02, 9.255], [0.344, 8.793, 1.247], [8.479, 9.836, 5.889], [0.716, 6.362, 3.622], [3.546, 3.836, 7.813]], "Sn": [[2.654, 3.461, 9.581], [5.571, 3.685, 7.303], [10.215, 5.577, 10.139], [9.578, 8.64, 7.436], [4.328, 9.87, 3.319], [5.579, 1.442, 9.403], [1.452, 6.366, 7.414]], "Zn": [[1.595, 10.297, 1.275], [7.199, 1.483, 1.762], [4.954, 6.738, 6.046], [3.823, 1.249, 6.354], [7.519, 9.076, 2.63], [6.696, 9.174, 5.732], [8.807, 6.858, 4.774], [0.267, 2.759, 1.5], [9.38, 10.099, 0.998], [1.834, 0.188, 8.848], [8.994, 1.949, 4.105], [5.481, 4.254, 1.079], [7.373, 6.822, 0.304], [5.337, 7.018, 2.863], [9.608, 9.87, 4.271], [4.337, 8.978, 0.156], [8.024, 4.82, 2.221], [10.261, 1.897, 9.504], [7.49, 5.973, 7.708], [7.063, 4.421, 4.788], [8.585, 0.779, 7.312], [1.876, 9.336, 5.733], [2.267, 3.884, 6.364], [2.619, 5.248, 1.41], [9.351, 3.582, 6.962]]}}, "structure_relaxed_by_dft": {"cubic_cell_side_angstrom": 10.545, "positions_angstrom": {"Ga": [[2.383, 6.888, 4.168], [5.448, 2.096, 3.897], [6.878, 9.348, 9.781], [10.418, 7.256, 2.199]], "Mg": [[7.96, 3.534, 9.885], [3.652, 1.981, 1.613], [4.318, 4.665, 4.097], [4.535, 6.294, 9.207], [0.772, 1.192, 6.557], [4.012, 9.017, 7.902], [1.523, 1.499, 3.92], [0.04, 4.594, 4.335], [1.464, 7.946, 10.158]], "O": [[4.945, 3.372, 5.39], [6.383, 5.88, 1.701], [5.78, 5.91, 4.519], [0.014, 7.307, 8.847], [1.171, 6.36, 0.768], [8.266, 5.54, 9.414], [0.403, 4.767, 6.346], [6.088, 8.793, 3.811], [9.606, 1.981, 5.936], [8.725, 2.358, 8.457], [5.811, 7.668, 9.894], [2.852, 5.933, 5.799], [3.934, 4.918, 10.481], [2.68, 0.573, 2.622], [5.256, 8.472, 6.615], [9.878, 3.652, 0.057], [7.12, 0.711, 10.426], [1.264, 4.944, 8.926], [4.549, 3.33, 2.704], [3.035, 8.588, 4.389], [2.911, 7.345, 8.527], [1.43, 2.089, 8.58], [2.492, 9.586, 10.216], [8.058, 9.518, 8.415], [7.276, 3.343, 1.187], [4.763, 0.594, 4.8], [0.031, 10.366, 7.872], [5.355, 0.835, 2.261], [7.211, 2.617, 3.922], [8.739, 5.089, 4.011], [5.493, 1.616, 7.405], [5.525, 5.712, 7.638], [0.675, 7.9, 6.329], [9.172, 6.196, 1.273], [0.113, 0.945, 0.598], [3.841, 1.884, 10.218], [4.229, 8.453, 1.906], [3.434, 5.955, 2.983], [2.235, 2.189, 5.581], [0.706, 0.021, 4.845], [8.588, 0.339, 2.751], [7.89, 8.793, 0.743], [2.782, 10.337, 7.159], [2.088, 3.316, 1.021], [6.084, 3.416, 9.286], [0.15, 2.84, 3.394], [7.492, 4.218, 6.69], [9.146, 8.143, 3.418], [8.466, 7.164, 6.593], [5.118, 10.02, 9.238], [0.347, 8.788, 1.251], [8.48, 9.84, 5.882], [0.706, 6.352, 3.638], [3.548, 3.81, 7.801]], "Sn": [[2.649, 3.458, 9.57], [5.57, 3.689, 7.307], [10.209, 5.575, 10.131], [9.575, 8.643, 7.432], [4.331, 9.86, 3.316], [5.584, 1.444, 9.399], [1.447, 6.369, 7.416]], "Zn": [[1.594, 10.29, 1.29], [7.2, 1.48, 1.765], [4.952, 6.73, 6.041], [3.836, 1.258, 6.358], [7.517, 9.077, 2.625], [6.694, 9.183, 5.718], [8.796, 6.848, 4.771], [0.257, 2.76, 1.497], [9.379, 10.089, 0.985], [1.829, 0.187, 8.852], [8.995, 1.934, 4.103], [5.477, 4.245, 1.051], [7.373, 6.81, 0.308], [5.333, 7.013, 2.852], [9.623, 9.845, 4.267], [4.336, 8.988, 0.153], [8.022, 4.809, 2.222], [10.249, 1.895, 9.492], [7.474, 5.99, 7.702], [7.062, 4.41, 4.787], [8.568, 0.783, 7.299], [1.89, 9.341, 5.738], [2.264, 3.887, 6.353], [2.617, 5.238, 1.415], [9.336, 3.59, 6.964]]}}, "run_times": ["melt and quench on the learned potential PET-MAD-S 1.6 (with VASP's single points, to correct its pressure), 6 runs (97 to 101 atoms): 2,935 to 4,855 s each on 16 vCPUs (AMD EPYC).", "r²SCAN+rVV10 relaxation in VASP, 6 runs (97 to 101 atoms): 553 to 2,444 s each on 16 vCPUs (AMD EPYC, Intel Xeon).", "r²SCAN response to a field in VASP, 4 runs (97 to 101 atoms): 1,512 to 3,955 s each on 16 vCPUs (AMD EPYC, Intel Xeon).", "r²SCAN+rVV10 force constants in VASP, 4 runs (97 to 101 atoms): 1,316 to 3,368 s each on 16 vCPUs (AMD EPYC, Intel Xeon).", "r²SCAN+rVV10 elastic constants in VASP, 6 runs (97 to 101 atoms): 1,718 to 6,583 s each on 16 vCPUs (AMD EPYC, Intel Xeon).", "HSE06 levels in VASP, 4 runs (97 to 101 atoms): 204 to 368 s each on 16 vCPUs (AMD EPYC, Intel Xeon).", "r²SCAN optical spectrum in VASP, 4 runs (97 to 101 atoms): 1,208 to 2,367 s each on 16 vCPUs (AMD EPYC, Intel Xeon)."]}